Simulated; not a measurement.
{"formula": "La3CoGe3", "space_group": "C2/m", "property": "band gap", "method": {"name": "HSE06, without phonons or spin–orbit coupling", "program": "dft", "known_error": "In our tests HSE06 closed several narrow gaps, of up to 0.3 eV, and an optical one of 0.75 eV. A zero can also be false where the real crystal has a lower symmetry."}, "notes": ["The remaining notes are on the crystal's structure and ground state.", "r²SCAN puts the magnetic metals Cr, Fe and Co too low in energy beside many of their compounds, so one that has been made can seem unstable, most of all where that element is among its competing phases.", "r²SCAN can give a metal moments that are too large, or that the real one lacks, and can choose the wrong order."], "values": {"band_gap_eV": 0.0}, "structure": {"cell": {"a": 11.494, "b": 4.41, "c": 14.516, "beta": 111.27}, "sites": [["La", "4i", 0.0328, 0, 0.3874], ["La", "4i", 0.1027, 0, 0.9198], ["La", "4i", 0.2484, 0, 0.2281], ["Co", "4i", 0.2668, 0, 0.5917], ["Ge", "4i", 0.3377, 0, 0.4523], ["Ge", "4i", 0.3906, 0, 0.9239], ["Ge", "4i", 0.4453, 0, 0.757]], "relaxed_in": "r²SCAN", "starting_structure": "a calculated one from the Alexandria database"}, "ground_state": {"method": "r²SCAN", "program": "dft", "energy_above_hull_meV_per_atom": 58, "band_gap_eV": 0.0, "magnetic_order": "antiferromagnetic"}, "run_times": {"this_property": ["HSE06 single point with band energies (28 atoms, 18 k-points, bands at 16 k-points, spin-polarised): 3.1 min on 32 vCPUs (AMD EPYC).", "HSE06 single point (28 atoms, 18 k-points, spin-polarised): 80 s on 32 vCPUs (AMD EPYC).", "Together these used 2.4 vCPU-hours."]}}